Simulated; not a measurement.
{"formula": "La2MgGa4Al3", "space_group": "P-4m2", "property": "plasma frequency and Fermi velocity", "method": {"name": "r²SCAN", "program": "The DFT code and BoltzTraP2 26.3.1", "known_error": "In our tests on 28 metals, its plasma frequencies missed the measured ones by 13% in the median and were mostly too high, most of all in the magnets Fe and FeSn, at 1.7 and 2.6 times the measured."}, "notes": ["BoltzTraP2 interpolated the bands from 637 irreducible k-points. The sums over the Fermi surface are at 300 K, without spin–orbit coupling. The plasma frequency is Drude's, unscreened. All electrons are taken to have one mean free path λ, which isn't calculated. Correlations that make electrons heavier are left out."], "values": {"plasma_frequency_eV": 3.89, "rms_fermi_velocity_1e5_m_per_s": 5.81, "resistivity_times_mean_free_path_1e-16_ohm_m2": 21.7, "lowest_plasma_frequency_eV": 3.11, "highest_plasma_frequency_eV": 4.23, "resistivity_times_mean_free_path_along_best_axis_1e-16_ohm_m2": 19.6, "resistivity_times_mean_free_path_along_worst_axis_1e-16_ohm_m2": 27.3}, "structure": {"cell": {"a": 4.438, "c": 10.693}, "sites": [["La", "2g", 0, 0.5, 0.2622], ["Mg", "1a", 0, 0, 0], ["Ga", "1c", 0.5, 0.5, 0.5], ["Ga", "1d", 0, 0, 0.5], ["Ga", "2g", 0, 0.5, 0.859], ["Al", "1b", 0.5, 0.5, 0], ["Al", "2g", 0, 0.5, 0.6261]], "relaxed_in": "r²SCAN", "starting_structure": "a calculated one from the Alexandria database"}, "ground_state": {"method": "r²SCAN", "program": "dft", "energy_above_hull_meV_per_atom": 25, "magnetic_order": "none"}, "notes_on_the_results": {"notes": ["The plasma frequency is 4.23 eV in the ab plane and 3.11 along c, with a root mean square of 3.89. On their own k-mesh, these sums have 0.36 states per eV and atom at the Fermi level.", "The resistivity times λ is 19.6 × 10⁻¹⁶ Ω m² in the ab plane and 27.3 along c, with a harmonic mean of 21.7."]}, "run_times": {"this_property": ["r²SCAN single point with band energies (10 atoms, 256 k-points, bands at 50 k-points): 21 s on 4 vCPUs (AMD EPYC).", "r²SCAN single point with band energies, 6 runs (10 atoms, 256 k-points): from 12 s (bands at 105 k-points) to 26 s (bands at 637 k-points) on 16 vCPUs (AMD EPYC), summing to 1.9 min.", "BoltzTraP2, band interpolation and Boltzmann transport, 4 runs (10 atoms): from 3 s (5 bands, 50 irreducible k-points) to 8 s (7 bands, 637 irreducible k-points) on 4 vCPUs (AMD EPYC), summing to 23 s.", "Together these used 33 vCPU-minutes."]}}